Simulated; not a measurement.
{"material": "amorphous In₇₁W₁₆Zn₁₃ oxide", "nominal_atomic_percent": {"In": 26.54, "O": 62.62, "W": 5.98, "Zn": 4.86}, "how_its_cells_were_made": "The learned potential PET-MAD-S 1.6 cooled 6 melts of about 100 atoms (starting temperature 3100 to 3400 K) at 68 to 74 K/ps, with its pressure corrected to DFT's, to 45% of their starting temperature, and then to 300 K in a few ps. VASP, in r²SCAN+rVV10 without spin, then relaxed each glass's atoms and volume at 0 K. Springs kept the hot anions from pairing. So fast a quench leaves more disorder than a real glass has, and the composition may really crystallise or unmix.", "cell": "Number 3 of 5. One cell's values scatter about the glass's.", "atoms_in_the_cell": {"In": 26, "O": 62, "W": 6, "Zn": 5}, "structure": {"method": "A learned potential's quench, last relaxed in r²SCAN+rVV10 by our DFT code.", "cubic_cell_side_angstrom": 10.936, "positions_angstrom": {"In": [[0.35, 5.12, 5.87], [0.93, 10.43, 0.84], [5.65, 4.04, 7.92], [3.77, 3.5, 5.0], [8.44, 6.07, 7.61], [5.54, 0.91, 7.18], [3.62, 0.6, 10.4], [8.92, 0.57, 5.89], [8.25, 9.67, 8.38], [5.59, 6.19, 5.22], [0.32, 2.34, 4.17], [6.1, 4.62, 2.24], [4.08, 8.97, 2.32], [9.14, 2.86, 8.2], [0.96, 7.89, 3.35], [10.56, 8.22, 6.82], [3.07, 6.3, 7.71], [6.72, 9.66, 0.63], [0.01, 2.57, 0.54], [7.02, 1.72, 10.53], [7.99, 3.82, 4.82], [5.87, 1.25, 2.87], [6.57, 9.74, 4.99], [2.62, 5.24, 2.53], [8.48, 7.28, 3.95], [2.37, 7.85, 10.79]], "O": [[4.13, 2.42, 3.3], [7.33, 5.51, 3.8], [6.77, 2.99, 3.4], [0.79, 8.93, 5.25], [2.27, 0.81, 8.58], [7.72, 0.51, 1.92], [1.26, 3.82, 10.42], [0.03, 9.65, 2.62], [9.78, 5.94, 10.49], [9.57, 4.06, 1.39], [3.01, 9.76, 0.59], [2.1, 6.11, 9.78], [4.49, 5.2, 3.54], [8.46, 9.51, 3.79], [0.41, 9.63, 8.16], [8.78, 9.48, 6.34], [0.26, 2.3, 7.88], [1.14, 6.67, 7.06], [0.47, 8.59, 0.02], [6.23, 9.78, 7.13], [6.94, 5.03, 6.52], [4.73, 10.63, 8.84], [6.65, 2.25, 8.46], [5.4, 0.74, 0.69], [4.32, 2.52, 6.81], [7.45, 5.89, 1.01], [2.65, 9.23, 3.75], [1.82, 0.84, 3.8], [7.69, 4.8, 9.18], [0.04, 0.61, 10.13], [4.77, 7.63, 6.89], [1.69, 3.34, 5.51], [10.04, 6.95, 2.56], [3.93, 2.67, 9.83], [2.53, 7.26, 1.9], [9.69, 0.9, 4.02], [1.24, 5.89, 3.99], [9.13, 7.79, 8.45], [10.35, 0.93, 1.63], [8.71, 2.61, 6.24], [6.25, 8.19, 9.35], [4.19, 5.12, 6.28], [0.75, 0.41, 6.18], [4.48, 5.25, 9.15], [6.81, 3.55, 0.55], [2.33, 4.27, 8.18], [3.43, 10.59, 6.03], [10.07, 4.07, 4.41], [5.35, 10.29, 3.36], [6.76, 0.82, 5.41], [8.81, 9.25, 1.15], [1.2, 3.45, 2.45], [6.52, 7.81, 4.54], [3.37, 8.31, 8.97], [9.36, 0.6, 8.01], [2.02, 1.33, 0.69], [10.12, 4.78, 7.74], [9.03, 2.83, 10.27], [9.52, 6.65, 5.71], [5.55, 8.17, 1.22], [7.51, 10.69, 9.99], [3.61, 4.61, 0.81]], "W": [[3.06, 4.22, 10.02], [5.0, 8.81, 8.3], [9.26, 10.57, 2.49], [8.41, 4.76, 0.03], [0.46, 0.49, 8.39], [1.96, 10.45, 5.08]], "Zn": [[2.65, 1.99, 2.29], [10.53, 5.04, 2.78], [0.39, 5.37, 9.15], [2.22, 2.55, 7.36], [9.88, 7.65, 0.64]]}}, "density": {"method": "The volume that VASP's r²SCAN+rVV10 gave after the learned potential's quench.", "known_error": "It was 4% from the measured density (root mean square) in 45 oxide glasses and dense films.", "g_per_cm3": 6.87}, "thermal_conductivity": {"method": "Calculated by the harmonic theory of Allen and Feldman, in r²SCAN+rVV10 without spin, by our plane-wave PAW DFT code. That relaxed the cell's atoms again at its volume, to 0.003 eV/Å, and found its force constants by perturbation theory, at 500 eV and Γ. They were interpolated to 4×4×4 wavevectors, with the long-ranged forces of the Born charges. A mode's diffusivity sums its couplings to the others by the heat flux, and we gave that sum's delta function a Gaussian's standard deviation of 0.98 meV, which is four spacings of the lower half of the modes. The modes have Bose–Einstein statistics, and the structure is frozen at every temperature. Anharmonicity, the long free paths of sound waves, any electrons' heat and a film's interfaces are left out.", "known_error": "It usually reads low, and it failed its check on films. For about 55 bulk oxide glasses at room temperature, it gave a median 0.8 of the measured value, and 0.65 to 1.1 for eight in ten. About a quarter of those were measured as diffusivities, which we multiplied by our own heat capacities. For 19 oxide and nitride films the median was 0.8 too, but that range was 0.5 to 1.6, and it predicted the changes between one laboratory's films no better than assuming none. In–Zn and In–Ga–Zn oxides read 0.45 to 0.75, and no oxide of Hf or Zr could be checked. Other temperatures are nearly unchecked, and the cold values can be much lower still, as Si₃N₄'s was at 100 K.", "cautions": ["Some of these results are doubtful; see the notes after them."], "at_300_k_w_per_m_k": 0.744, "along_x_y_and_z_at_300_k_w_per_m_k": [0.679, 0.777, 0.777], "by_temperature_w_per_m_k": {"100 K": 0.437, "150 K": 0.561, "200 K": 0.645, "250 K": 0.704, "300 K": 0.744, "400 K": 0.794, "500 K": 0.821, "600 K": 0.837}, "notes_on_the_results": {"cautions": ["In this cell, some interpolated modes away from Γ are imaginary, and are left out."]}}, "dielectric_response": {"method": "Perturbation theory in r²SCAN+rVV10 by our DFT code, on a shifted 2×2×2 mesh, with the ions' part from the harmonic modes at Γ. One soft mode can dominate that part in a cell.", "known_error": "These weren't themselves checked against measurements. In 356 oxide cells both constants were a median 2% above those of a method in VASP, whose static constant erred by about 25% against measured oxides. That one was 1.6 to 1.8 times too high for five of nine films with much La or Zr, and only 0.4 to 0.6 of the four highest measured constants, those of Nb₂O₅, SrTa₂O₆, LaLuO₃ and a bismuth borate.", "electronic_dielectric_constant": 4.44, "static_dielectric_constant": 30.6, "mean_born_charges_e": {"In": 3.36, "O": -2.19, "W": 6.15, "Zn": 2.23}}, "notes_on_the_results": {"remarks": ["One melt gave no relaxation. The relaxation stalled."]}, "run_times": ["r²SCAN+rVV10 relaxation, perturbation theory with a field and Allen–Feldman sums in our DFT code (99 atoms): 750 s on 16 vCPUs (AMD EPYC)."]}